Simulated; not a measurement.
{"formula": "BaSm2CuO5", "space_group": "Pnma", "property": "relaxed structure and ground state", "method": {"name": "BLYP", "program": "our DFT code", "in_general": "The crystal is relaxed with density functional theory in our DFT code, a plane-wave PAW code, using BLYP, a GGA functional, with spin. DFT starts from a learned potential's guess (PET-MAD or PET-OMat) where that lies near the starting structure, and from the starting structure too where the guess goes far. A few collinear magnetic orders are tried wherever a moment survives, and the relaxation keeps the starting symmetry unless such an order lowers it. All this is at 0 K, for perfectly ordered crystals, without zero-point energy, spin–orbit coupling, a Hubbard U or long-range dispersion forces.", "caveats": ["Sm's empty 4f level may really lie below the conduction band, and narrow the gap.", "Holding 4f in the core can leave false steps in formation energy against La and Lu, which keep it in the valence. We haven't measured them in BLYP. A frozen 4f shell overstates the lanthanides' contraction. In our r²SCAN tests against measured cells, insulators' volumes were typically 2% too large with Pr or Nd and 1 to 2% too small with Dy to Tm, against 0.5% too large with Y, La or Lu.", "Our PAW files hold the 4f electrons of Sm in the core, as those of a trivalent ion, so its 4f moments and levels are left out unless a method treats that shell by name."]}, "notes": ["Sm is calculated as trivalent, with its 4f electrons held in the core, so their moment and levels are left out. Its PAW file is pslibrary's, regenerated by Quantum ESPRESSO 7.5's atomic code with an added f projector that was set by agreement with VASP.", "Holding 4f in the core can leave false steps in formation energy against La and Lu, which keep it in the valence. We haven't measured them in BLYP. A frozen 4f shell overstates the lanthanides' contraction. In our r²SCAN tests against measured cells, insulators' volumes were typically 2% too large with Pr or Nd and 1 to 2% too small with Dy to Tm, against 0.5% too large with Y, La or Lu. Sm's empty 4f level may really lie below the conduction band, and narrow the gap."], "values": {"volume_Å3_per_atom": 15.47, "density_g_per_cm3": 6.94, "formation_energy_eV_per_atom": -2.72, "band_gap_eV": 0.83, "least_direct_gap_eV": 0.85, "magnetic_order_without_4f_moments": "antiferromagnetic", "net_spin_moment_without_4f_moments_μB_per_formula_unit": 0.0, "largest_atomic_spin_moment_without_4f_moments_μB": 0.53}, "structure": {"cell": {"a": 12.58, "b": 5.861, "c": 7.554}, "sites": [["Ba", "4c", 0.0929, 0.25, 0.0658], ["Sm", "4c", 0.2147, 0.25, 0.6074], ["Sm", "4c", 0.4269, 0.25, 0.893], ["Cu", "4c", 0.3375, 0.25, 0.2736], ["O", "4c", 0.4054, 0.25, 0.5803], ["O", "8d", 0.0703, 0.5094, 0.6586], ["O", "8d", 0.2285, 0.0073, 0.3467]], "relaxed_in": "BLYP", "starting_structure": "a measured one from the Crystallography Open Database", "before_relaxation": {"space_group": "Pnma", "cell": {"a": 12.405, "b": 5.744, "c": 7.283}, "sites": [["Ba", "4c", 0.0942, 0.25, 0.0679], ["Sm", "4c", 0.211, 0.25, 0.6146], ["Sm", "4c", 0.4261, 0.25, 0.8946], ["Cu", "4c", 0.3408, 0.25, 0.2868], ["O", "4c", 0.405, 0.25, 0.576], ["O", "8d", 0.063, 0.511, 0.668], ["O", "8d", 0.226, 0.006, 0.351]]}}, "measured": ["Measured at an unlisted temperature: a = 12.405 Å, b = 5.744 Å and c = 7.283 Å (Schiffler and Müller-Buschbaum, Zeitschrift für anorganische und allgemeine Chemie, 1986; COD 2002374). The relaxed volume is 7.3% larger. In the measured cell, the relaxed fractional coordinates put every atom within 0.12 Å of its measured place."], "notes_on_the_results": {"notes": ["Relaxed BaSm₂CuO₅: space group Pnma, 36 atoms in the primitive cell, 15.47 Å³ per atom, 6.94 g/cm³", "Neighbours: Ba has 11 O (1 at 2.60 and 10 at 2.93 to 3.44 Å) and 2 Cu at 3.43 and 3.45 Å. Sm1 has 7 O at 2.40 to 2.46 Å. Sm2 has 7 O at 2.38 to 2.49 Å and 1 Cu at 3.09 Å. Cu has 5 O (2 at 2.02, 2 at 2.05 and 1 at 2.47 Å) and 2 Sm at 2.96 and 3.09 Å [CuO₅ square pyramid]. O1 has 2 Sm at 2.38 and 2.41 Å, 1 Cu at 2.47 Å and 3 Ba (1 at 2.60 and 2 at 2.93 Å). O2 and O3 have 1 Cu at 2.02 to 2.05 Å, 3 Sm at 2.39 to 2.49 Å and 2 Ba at 3.07 to 3.44 Å. The shortest Sm–Sm distance is 3.43 Å, Ba–Sm 3.79 Å and Ba–Ba 3.88 Å.", "Formation energy: −2.720 eV per atom, from bcc Ba (space group Im-3m), rhombohedral Sm (space group R-3m), fcc Cu (space group Fm-3m) and O₂ molecules.", "Magnetism: antiferromagnetic, with no net moment. Spins are opposed in half of the Cu–Cu pairs at 5.26 Å and in all at 5.86 Å. The spins form alternating (011) layers, 4.6 Å apart. The moments within atomic spheres, whose radii are about 0.4 of each atom's shortest bond and so grow with it, are Cu ±0.53, O2 ±0.09, O3 ±0.10 μB. Sm's 4f moment is left out, since its 4f electrons are held in the core.", "This is the lowest state found from 11 collinear starts. On the structure relaxed from parallel spins, rougher runs with fewer k-points give the states these energies in meV per Cu, by the share of Cu–Cu pairs that are opposed: this order (half at 5.26 Å, all at 5.86 Å, half at 6.08 Å and none at 6.30 Å), −16.7; none at 5.26 Å, none at 5.86 Å, all at 6.08 Å and all at 6.30 Å, −15.2; all at 5.26 Å, none at 5.86 Å, none at 6.08 Å and all at 6.30 Å, −13.1; half at 5.26 Å, all at 5.86 Å, half at 6.08 Å and half at 6.30 Å, −10.7; parallel, 0. With the full k-points, and relaxed only where that promised a gain, this state lies 17.2 meV per Cu below parallel spins. Relaxing this order promised next to no gain, so its structure is the one to which the parallel start relaxed. The list leaves out further states, from −8.7 up.", "Band gap (BLYP): 0.83 eV, indirect. The least direct gap is 0.85 eV. That is in the zone of the magnetic cell, which is twice as large as the crystal's primitive cell and folds its bands."]}, "run_times": {"this_calculation": ["The learned potential PET-OMat, first guess at the structure, which DFT may not use (36 atoms): 9 s on 4 vCPUs (Intel Xeon).", "Our DFT code, BLYP single point, 8 runs (36 atoms): from 17 s (24 k-points, light settings) to 1.9 min (24 k-points, spin-polarised, light settings) on 4 vCPUs (AMD EPYC), summing to 7.3 min.", "Our DFT code, BLYP single point, 11 runs (spin-polarised): from 10 s (36 atoms, 24 k-points, light settings) to 2.1 min (72 atoms, 45 k-points) on 16 vCPUs, summing to 7.6 min.", "Our DFT code, BLYP relaxation (36 atoms, 40 k-points, spin-polarised, 8 steps): 3.9 min on 16 vCPUs (AMD EPYC).", "Our DFT code, BLYP single point with band energies, 3 runs (72 atoms, 45 k-points, spin-polarised): from 77 s (bands at 10 k-points) to 9.3 min (bands at 48 k-points) on 16 vCPUs (AMD EPYC), summing to 15 min.", "Together these used 7.6 vCPU-hours."]}}